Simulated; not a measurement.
{"formula": "Ca8Sn2Ge", "space_group": "C2/m", "property": "relaxed structure and formation energy", "method": {"name": "r²SCAN", "program": "dft", "known_error": "On alloys and other crystals with few anions or none in our tests, it missed measured formation enthalpies by 0.05 eV per atom and volumes by 1.5% on average. Its competing phases and elements may have used any of our builds. Put on one zero, their energies agreed within 0.13 meV per atom in nine of ten, but about one magnetic run in fifty ended in another state."}, "notes": ["The values with spin–orbit coupling rest on a further run, with no atom moved and the spins started along c. All the others leave it out.", "The hull is built from a list of measured and predicted phases of these elements, in the same method. Most of those were relaxed by a learned potential and then loosely by DFT, which in a few left the potential's cell as it was.", "The states at the Fermi level are averaged over about 0.1 eV.", "A label such as Ca1 counts that element's sites, in the structure's order.", "The formation energy is relative to fcc Ca, grey Sn and diamond Ge.", "Our list of phases has no other structure of this formula, so none was compared.", "r²SCAN puts grey tin, the reference for Sn, about 0.1 eV per atom too far below white tin, the metal (against the real difference in Mehl et al., arXiv:2010.07168). So a metal's formation energy can be about 0.1 eV too high for each Sn atom, as our fit to measured intermetallics also finds, with a wide scatter. That changes its energy above the hull only where elemental Sn is a competing phase."], "caution": "Some of these results are doubtful; see the notes after them.", "structure": {"cell": {"a": 20.432, "b": 5.162, "c": 7.039, "beta": 105.85}, "sites": [["Ca", "4i", 0.092, 0, 0.4361], ["Ca", "4i", 0.1532, 0, 0.9786], ["Ca", "4i", 0.2769, 0, 0.6858], ["Ca", "4i", 0.4705, 0, 0.2034], ["Sn", "4i", 0.3201, 0, 0.2731], ["Ge", "2a", 0, 0, 0]], "relaxed_in": "r²SCAN", "before_relaxation": {"source": "a calculated one from the Alexandria database", "space_group": "C2/m", "cell": {"a": 19.335, "b": 5.285, "c": 7.26, "beta": 106.46}, "sites": [["Ca", "4i", 0.0941, 0, 0.4307], ["Ca", "4i", 0.153, 0, 0.9543], ["Ca", "4i", 0.2901, 0, 0.7038], ["Ca", "4i", 0.475, 0, 0.2107], ["Sn", "4i", 0.3137, 0, 0.2834], ["Ge", "2a", 0, 0, 0]]}}, "values": {"formation_energy_eV_per_atom": -0.522, "energy_above_hull_meV_per_atom": 93, "cohesive_energy_eV_per_atom": 2.98, "band_gap_eV": 0.0, "states_at_fermi_level_per_eV_per_atom": 0.51, "unenhanced_sommerfeld_coefficient_mJ_per_K2_per_mol_of_atoms": 1.19, "density_g_per_cm3": 2.93, "volume_Å3_per_atom": 32.46, "magnetic_order": "ferromagnetic", "kind_of_order_is_decided_in_this_method": false, "net_moment_μB_per_formula_unit": 2.8, "formation_energy_with_spin_orbit_eV_per_atom": -0.523, "band_gap_with_spin_orbit_eV": 0.0, "dimensions_of_bonding": 3, "is_polar": false, "nearest_neighbours_Å": {"Ca–Ge": 3.09, "Ca–Sn": 3.24}, "neighbours": {"Ca1": "1 Ge at 3.13 Å, 2 Sn at 3.47 Å and 10 Ca at 3.65 to 4.10 Å", "Ca2": "1 Ge at 3.18 Å, 3 Sn (2 at 3.26 and 1 at 3.47 Å) and 7 Ca at 3.53 to 3.76 Å", "Ca3": "4 Sn (1 at 3.26, 2 at 3.31 and 1 at 3.98 Å) and 8 Ca at 3.53 to 3.98 Å", "Ca4": "2 Ge at 3.09 Å, 1 Sn at 3.24 Å and 8 Ca at 3.40 to 4.06 Å", "Sn": "10 Ca (9 at 3.24 to 3.47 and 1 at 3.98 Å)", "Ge": "8 Ca (4 at 3.09, 2 at 3.13 and 2 at 3.18 Å) [cube]"}, "lowest_mixture_of_other_formulas": [{"formula": "Ca2Sn", "space_group": "Pnma", "share_of_atoms": 0.545, "formation_energy_eV_per_atom": -0.766, "structure_is_from": "the Materials Project"}, {"formula": "Ca2Ge", "space_group": "Pnma", "share_of_atoms": 0.273, "formation_energy_eV_per_atom": -0.723, "structure_is_from": "the Materials Project"}, {"formula": "Ca", "share_of_atoms": 0.182}], "energy_above_that_mixture_meV_per_atom": 93}, "notes_on_the_results": {"notes": ["DFT reaches this structure both by itself and after a learned potential has taken the relaxation's first steps. No distortion of lower symmetry was looked for, except any that an order of spins or orbitals brings, so the crystal may be unstable against one.", "The magnetic order is undecided, since a rougher run with opposed spins, which are slight within the atomic spheres, ended near or below parallel spins and wasn't followed up. DFT often gives a metal weak moments that the real one lacks, so this one's may not be real.", "Its states at the Fermi level have no value with spin–orbit coupling, since the ground state and the further runs with it and without it don't all have the same net moment, which may or may not be the coupling's doing."]}, "run_times": {"relaxation_and_ground_state": ["The learned potential PET-MAD, first guess at the structure, which DFT may not use (11 atoms): 14 s on 4 vCPUs (Intel Xeon).", "r²SCAN single point, 3 runs (11 atoms): from 14 s (120 k-points, light settings) to 46 s (36 k-points, spin-polarised) on 4 vCPUs (AMD EPYC), summing to 1.8 min.", "r²SCAN single point, 16 runs: from 10 s (11 atoms, 280 k-points) to 1.8 min (22 atoms, 60 k-points, spin-polarised, light settings) on 16 vCPUs, summing to 9.1 min.", "r²SCAN relaxation, 4 runs (11 atoms): from 13 s (120 k-points, 6 steps) to 62 s (120 k-points, spin-polarised, 8 steps) on 16 vCPUs (AMD EPYC), summing to 2.2 min.", "r²SCAN single point with band energies (11 atoms, 240 k-points, bands at 180 k-points, spin-polarised): 27 s on 16 vCPUs (AMD EPYC).", "r²SCAN single point with density of states (11 atoms, 48 k-points, 384-point k-mesh for the density of states, spin-polarised): 27 s on 16 vCPUs (AMD EPYC).", "r²SCAN+SOC single point with density of states (11 atoms, 48 k-points, 384-point k-mesh for the density of states): 74 s on 16 vCPUs (AMD EPYC).", "Together these used 3.7 vCPU-hours."]}}